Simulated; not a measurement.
{"property": "hyperfine couplings of a paramagnetic defect, as ESR and ENDOR would see them", "host": "monoclinic ZrO₂", "formula": "ZrO2", "defect": "Ca on a site of Zr next to Cl on a site of O", "symbol": "Ca_Zr–Cl_O", "charge": 0, "spin_S": "1/2", "lies_on": "site 2 of O's 2 kinds (3 Zr at a mean 2.09 Å in the crystal)", "method": "Every coupling is calculated by DFT, and not measured, in the plane-wave PAW program VASP 6.6.1 (a patched build), with the tensors as in Szász, Hornos, Marsman and Gali (Phys. Rev. B 88, 075202). Each is under its method's name: the screened hybrid HSE06; DD-PBE0, an unscreened hybrid with a share of 1/ε∞ = 0.206 of exact exchange (with ε∞ from r²SCAN in our DFT code); the meta-GGA r²SCAN; or the GGA PBEsol. With less exact exchange a trapped carrier tends to spread further. The cell has 144 sites, on r²SCAN's lattice from our DFT code, with the Γ point alone, a cutoff of 400 eV and the PAW files Ca_sv_GW, Cl_GW, O and Zr_sv_GW. The starting structure and the spin came from an earlier search over sites, shapes and spins, in r²SCAN and HSE06 in our DFT code. HSE06 relaxed it at that spin, aiming at forces under 0.05 eV/Å. Each method was then made self-consistent at that one structure and spin, from HSE06's orbitals. The contact term includes VASP's perturbative term for the core's polarisation at O, which VASP finds with a GGA's potential in every method. It leaves out the frozen core's polarisation at Ca, Cl and Zr. The calculation is scalar-relativistic, with no spin–orbit coupling, and so has no g shift and no orbital term. It has no vibrations either. Nuclear spins, moments and abundances are from EasySpin's table, after Stone (IAEA INDC(NDS)-0658 and 0650).", "lab_check": "For nuclei other than transition-metal guests' own, the method passed its check against 73 measured couplings of 45 centres: HSE06's median error in a coupling's size was 7%, with 65 within 30%. DD-PBE0's was 7%, r²SCAN's 10% and PBEsol's 19%. HSE06's median error in 16 measured quadrupole couplings' sizes was 8%, and 58 of 71 centres had the point group of their source's model. Signs weren't checked, and many of the measured values were read from abstracts or from others' tables. Another 8 measured centres have no finished calculation.", "known_error": "In tests in HSE06 on a few centres, the largest coupling of the atom with the most spin changed by up to 7% in a cell twice as large (5 centres, in SiC, AlN, Si₃N₄ and HfO₂), by up to 3% with a higher cutoff and finer grids (9 centres), and by under 1% when relaxed further (10). In the first two of those tests, weaker couplings changed by up to 11% and 6%. All of those were at the Γ point. For five more centres in smaller cells of InGaZnO₄, In₂O₃ and ZnO, three of them at a mean-value point, the higher cutoff and finer grids changed none by over 4%. In narrower gaps the spin reaches further, and the errors are larger: for Se⁺ in Si, in PBEsol, 512 sites on a mesh changed the nearest Si's coupling by about 20%, and a weaker one by over a factor of two. Each PAW file was tested on a few small radicals or free ions, against all-electron X2C in PySCF in the same functional, with the coupling's operator by our own code. Each isotope below has VASP's error in a for the worst test with s-like spin, and for the worst with pure p or d spin, whose a comes from polarisation alone, where there was such a test. Those errors are percentages of the all-electron HSE06 value, and a positive one lies on the side away from zero. With p or d spin, much of r²SCAN's and PBEsol's difference from HSE06 in a is this error in the core's treatment, so b and the atoms' spins compare the functionals more fairly. The field gradients weren't tested in that way. Quadrupole couplings of B, Zn, Ga, Ge and In may be somewhat off. Searching 61 defects again, with three times the random moves, found a lower state at 7 of their 183 stable charges (4%).", "definitions": "Couplings are for H = S·A·I, with the state's whole spin S, and include the sign of the isotope's magnetic moment. The isotropic part a is the contact term. The axial part b is half of the dipolar principal value of largest size, so an axial tensor has a + 2b along its axis and a − b across it. At g = 2, 28.0 MHz splits a line by 1 mT. Vzz is the electric field gradient's principal value of largest size, and η is |Vxx − Vyy|/|Vzz|. In the methods other than HSE06, b and Vzz are from the principal values whose axes lie nearest to HSE06's. An atom's spin is the net spin, in electrons, of all the space that is nearer to it than to any other atom, so a vacancy's is shared among its neighbours. The parts by angular momentum are those within its PAW sphere, which misses much of a diffuse orbital and can take in some of a neighbour's. Places are in Å from the defect's middle. They and the axes are in the Cartesian frame of the primitive cell below. A small v is a vacancy.", "notes": ["In the search this charge was never the lowest, at any Fermi level in the gap, so it would be seen only out of equilibrium, as after light or irradiation.", "A list of an atom's neighbours stops at twelve, so more can lie within its range of lengths.", "A small a of Zr is rough, and wasn't used in finding the point group. The couplings were calculated with VASP's fine grid doubled. "], "structure_in_HSE06": {"in_words": "One Cl lies between the sites, with 8 O at 2.43 to 3.03 Å, 3 Zr at 2.48 to 2.87 Å and 1 Ca at 2.59 Å. One Ca lies on a 7-fold site of Zr, with 6 O at 2.17 to 2.44 Å and 1 Cl at 2.59 Å. A 3-fold site of O is empty, 1.01 Å from the Cl and 2.35 Å from the Ca. Those two atoms are 2.59 Å apart.", "atoms_as_element_x_y_z_spin": ["Cl -0.59 -0.79 -0.36 0.13", "Ca 0.71 0.83 1.19 0.00", "O 1.44 2.27 2.63 0.00", "O -1.20 1.88 0.62 0.00", "O 1.85 2.28 -0.18 0.00", "O -0.82 -0.66 2.06 0.75", "Zr -2.05 1.21 -1.11 0.00", "Zr 1.30 -1.71 -1.66 0.00", "O 1.81 -0.49 2.80 0.00", "O 2.26 -0.58 -0.06 0.00", "O 0.27 -0.77 -3.26 0.01", "O -3.13 -0.48 0.16 0.00", "O -0.49 -2.89 -2.01 0.01", "O -0.61 2.43 -1.90 0.00", "Zr -2.36 -2.03 1.53 -0.01", "O -2.56 -0.38 -2.48 0.00", "O -1.06 -3.46 0.78 0.00"]}, "spin_on_all_atoms_by_element": {"HSE06": {"Ca": 0.0, "Cl": 0.13, "O": 0.89, "Zr": -0.02}, "DD-PBE0": {"Ca": 0.0, "Cl": 0.14, "O": 0.88, "Zr": -0.02}, "r²SCAN": {"Ca": 0.0, "Cl": 0.14, "O": 0.88, "Zr": -0.02}, "PBEsol": {"Ca": 0.0, "Cl": 0.17, "O": 0.84, "Zr": -0.01}}, "isotopes": {"³⁵Cl": {"I": "3/2", "γ/2π_MHz/T": 4.177, "Q_barn": -0.0817, "natural_abundance_percent": 75.78, "tests_on_radicals": {"with s-like spin": {"all_electron_a_in_HSE06_MHz": 75.1, "VASP's_error_percent": {"HSE06": 2, "r²SCAN": -10, "PBEsol": 9}}, "with pure p spin": {"all_electron_a_in_HSE06_MHz": -17.0, "VASP's_error_percent": {"HSE06": -28, "r²SCAN": 82, "PBEsol": -97}}, "VASP's_error_in_b_in_HSE06_percent": 0}}, "⁴³Ca": {"I": "7/2", "γ/2π_MHz/T": -2.869, "Q_barn": -0.0408, "natural_abundance_percent": 0.135, "tests_on_radicals": {"with s-like spin": {"all_electron_a_in_HSE06_MHz": -299, "VASP's_error_percent": {"HSE06": 2, "r²SCAN": 3, "PBEsol": 3}}, "VASP's_error_in_b_in_HSE06_percent": -3}}, "¹⁷O": {"I": "5/2", "γ/2π_MHz/T": -5.774, "Q_barn": -0.0256, "natural_abundance_percent": 0.038, "tests_on_radicals": {"with s-like spin": {"all_electron_a_in_HSE06_MHz": -275, "VASP's_error_percent": {"HSE06": 3, "r²SCAN": 15, "PBEsol": 6}}, "with pure p spin": {"all_electron_a_in_HSE06_MHz": -58.8, "VASP's_error_percent": {"HSE06": 5, "r²SCAN": 69, "PBEsol": 19}}, "VASP's_error_in_b_in_HSE06_percent": 2}}, "⁹¹Zr": {"I": "5/2", "γ/2π_MHz/T": -3.975, "Q_barn": -0.176, "natural_abundance_percent": 11.22, "tests_on_radicals": {"with pure d spin": {"all_electron_a_in_HSE06_MHz": 241, "VASP's_error_percent": {"HSE06": 16, "r²SCAN": 58}}, "with s-like spin": {"all_electron_a_in_HSE06_MHz": -255, "VASP's_error_percent": {"HSE06": -12, "r²SCAN": -9, "PBEsol": -10}}, "VASP's_error_in_b_in_HSE06_percent": 0}}}, "about_the_shells": "No symmetry was imposed on the runs. The approximate point group has those of the crystal's operations that keep the nearby atoms within 0.07 Å (0.2 Å in a flexible network, if its bonds match), and the main spins and their couplings within 15%, in HSE06 or on a mesh if one was run. Spins and tensors are averaged over it, since the supercell and its k-point often have less symmetry than the defect. Where they split like nuclei by more than that, the group found is too low. A shell is the nuclei of one element that lie about as far from the defect's middle and whose principal values match within about 5% of the largest, by symmetry or by chance. Its values are their mean, and its place, neighbours and axis are those of one of them. Only the defect's own atoms, those with the most spin and the most strongly coupled are given, and none that lies nearly as close to the defect's image in the next cell. The values are for one frozen structure, whose spin can be gathered on fewer atoms than ESR finds. A real centre that hops or tunnels between like distortions shows their average, and one on another of the host's sites may differ.", "approximate_point_group": "C1", "shells": [{"nucleus": "³⁵Cl", "count": 1, "role": "the defect's own", "place_Å": "-0.59 -0.79 -0.36", "from_the_nearest_atom_with_the_most_spin_Å": 2.43, "neighbours": "3 O at 2.43 to 2.68 Å, 3 Zr at 2.48 to 2.87 Å and 1 Ca at 2.59 Å", "spin_on_each_atom": {"HSE06": 0.131, "DD-PBE0": 0.137, "r²SCAN": 0.144, "PBEsol": 0.171}, "spin_in_its_sphere_in_HSE06": {"s": 0.008, "p": 0.108, "d": 0.002}, "isotropic_a_MHz": {"HSE06": 56.7, "DD-PBE0": 54.8, "r²SCAN": 57.9, "PBEsol": 45.2}, "axial_b_MHz": {"HSE06": 26.8, "DD-PBE0": 28.0, "r²SCAN": 29.0, "PBEsol": 34.1}, "principal_values_in_HSE06_MHz": [110, 29.9, 29.8], "axis_of_b_in_HSE06": "0.02 0.02 1.00", "quadrupole_coupling_eQVzz/h_MHz": {"HSE06": 14.6, "DD-PBE0": 14.6, "r²SCAN": 13.9, "PBEsol": 14.5}, "η_in_HSE06": 0.62}, {"nucleus": "⁴³Ca", "count": 1, "role": "the defect's own", "place_Å": "0.71 0.83 1.19", "from_the_nearest_atom_with_the_most_spin_Å": 2.31, "neighbours": "6 O at 2.17 to 2.44 Å and 1 Cl at 2.59 Å", "spin_on_each_atom": {"HSE06": -0.002, "DD-PBE0": -0.001, "r²SCAN": -0.001, "PBEsol": 0.0}, "spin_in_its_sphere_in_HSE06": {"s": -0.001, "d": -0.001}, "isotropic_a_MHz": {"HSE06": 2.69, "DD-PBE0": 2.62, "r²SCAN": 2.64, "PBEsol": 2.35}, "axial_b_MHz": {"HSE06": -0.37, "DD-PBE0": -0.36, "r²SCAN": -0.33, "PBEsol": -0.3}, "principal_values_in_HSE06_MHz": [3.14, 2.99, 1.95], "axis_of_b_in_HSE06": "0.50 0.64 -0.58", "quadrupole_coupling_eQVzz/h_MHz": {"HSE06": -2.08, "DD-PBE0": -2.08, "r²SCAN": -2.14, "PBEsol": -2.06}, "η_in_HSE06": 0.61}, {"nucleus": "¹⁷O", "count": 1, "role": "the one with the most spin in HSE06", "place_Å": "-0.82 -0.66 2.06", "neighbours": "2 Zr at 2.13 to 2.22 Å, 1 Ca at 2.31 Å, 1 Cl at 2.43 Å and 1 O at 2.44 Å", "spin_on_each_atom": {"HSE06": 0.747, "DD-PBE0": 0.728, "r²SCAN": 0.689, "PBEsol": 0.58}, "spin_in_its_sphere_in_HSE06": {"s": 0.011, "p": 0.627}, "isotropic_a_MHz": {"HSE06": -45.3, "DD-PBE0": -40.9, "r²SCAN": -86.0, "PBEsol": -24.8}, "core's_part_of_a_in_HSE06_MHz": 100, "axial_b_MHz": {"HSE06": -117, "DD-PBE0": -114, "r²SCAN": -109, "PBEsol": -89.6}, "principal_values_in_HSE06_MHz": [-279, 72.0, 70.6], "axis_of_b_in_HSE06": "-0.37 0.21 0.91", "quadrupole_coupling_eQVzz/h_MHz": {"HSE06": -12.9, "DD-PBE0": -12.5, "r²SCAN": -11.7, "PBEsol": -9.29}, "η_in_HSE06": 0.08}, {"nucleus": "¹⁷O", "count": 1, "place_Å": "-1.00 -0.11 4.44", "from_the_nearest_atom_with_the_most_spin_Å": 2.44, "neighbours": "3 Zr at 2.06 to 2.18 Å", "spin_on_each_atom": {"HSE06": 0.087, "DD-PBE0": 0.092, "r²SCAN": 0.102, "PBEsol": 0.118}, "spin_in_its_sphere_in_HSE06": {"s": 0.003, "p": 0.078}, "isotropic_a_MHz": {"HSE06": -23.2, "DD-PBE0": -22.2, "r²SCAN": -27.2, "PBEsol": -16.6}, "core's_part_of_a_in_HSE06_MHz": 12.7, "axial_b_MHz": {"HSE06": -15.2, "DD-PBE0": -15.9, "r²SCAN": -17.3, "PBEsol": -18.7}, "principal_values_in_HSE06_MHz": [-53.6, -8.29, -7.82], "axis_of_b_in_HSE06": "-0.02 0.02 1.00", "quadrupole_coupling_eQVzz/h_MHz": {"HSE06": -1.43, "DD-PBE0": -1.49, "r²SCAN": -1.55, "PBEsol": -1.77}, "η_in_HSE06": 0.93}, {"nucleus": "⁹¹Zr", "count": 1, "place_Å": "0.27 -1.58 3.76", "from_the_nearest_atom_with_the_most_spin_Å": 2.22, "neighbours": "7 O at 2.06 to 2.24 Å", "spin_on_each_atom": {"HSE06": -0.01, "DD-PBE0": -0.009, "r²SCAN": -0.01, "PBEsol": -0.007}, "spin_in_its_sphere_in_HSE06": {"s": -0.002, "d": -0.008}, "isotropic_a_MHz": {"HSE06": 8.7, "DD-PBE0": 7.97, "r²SCAN": 8.08, "PBEsol": 7.53}, "axial_b_MHz": {"HSE06": -0.8, "DD-PBE0": -0.84, "r²SCAN": -0.9, "PBEsol": -0.98}, "principal_values_in_HSE06_MHz": [9.59, 9.4, 7.1], "axis_of_b_in_HSE06": "0.59 -0.24 0.78", "quadrupole_coupling_eQVzz/h_MHz": {"HSE06": -27.7, "DD-PBE0": -27.7, "r²SCAN": -27.4, "PBEsol": -27.3}, "η_in_HSE06": 0.45}, {"nucleus": "⁹¹Zr", "count": 1, "place_Å": "-0.23 0.62 6.34", "from_the_nearest_atom_with_the_most_spin_Å": 4.5, "neighbours": "7 O at 2.05 to 2.25 Å", "spin_on_each_atom": {"HSE06": 0.003, "DD-PBE0": 0.003, "r²SCAN": 0.004, "PBEsol": 0.004}, "spin_in_its_sphere_in_HSE06": {"s": 0.001, "p": 0.001, "d": 0.001}, "isotropic_a_MHz": {"HSE06": -6.03, "DD-PBE0": -6.2, "r²SCAN": -6.63, "PBEsol": -6.94}, "axial_b_MHz": {"HSE06": -1.62, "DD-PBE0": -1.71, "r²SCAN": -1.9, "PBEsol": -2.22}, "principal_values_in_HSE06_MHz": [-9.26, -4.44, -4.37], "axis_of_b_in_HSE06": "0.40 0.41 0.82", "quadrupole_coupling_eQVzz/h_MHz": {"HSE06": -24.1, "DD-PBE0": -24.0, "r²SCAN": -23.8, "PBEsol": -23.8}, "η_in_HSE06": 0.3}, {"nucleus": "⁹¹Zr", "count": 1, "place_Å": "-2.36 -2.03 1.53", "from_the_nearest_atom_with_the_most_spin_Å": 2.13, "neighbours": "7 O at 2.07 to 2.29 Å and 1 Cl at 2.87 Å", "spin_on_each_atom": {"HSE06": -0.011, "DD-PBE0": -0.011, "r²SCAN": -0.011, "PBEsol": -0.009}, "spin_in_its_sphere_in_HSE06": {"s": -0.002, "p": -0.001, "d": -0.009}, "isotropic_a_MHz": {"HSE06": 7.73, "DD-PBE0": 7.03, "r²SCAN": 6.7, "PBEsol": 4.55}, "axial_b_MHz": {"HSE06": -0.36, "DD-PBE0": -0.35, "r²SCAN": -0.34, "PBEsol": -0.29}, "principal_values_in_HSE06_MHz": [8.31, 7.87, 7.0], "axis_of_b_in_HSE06": "0.86 -0.49 0.11", "quadrupole_coupling_eQVzz/h_MHz": {"HSE06": -24.6, "DD-PBE0": -24.6, "r²SCAN": -24.9, "PBEsol": -24.3}, "η_in_HSE06": 0.54}, {"nucleus": "⁹¹Zr", "count": 1, "place_Å": "1.30 -1.71 -1.66", "from_the_nearest_atom_with_the_most_spin_Å": 4.42, "neighbours": "6 O at 2.06 to 2.19 Å and 1 Cl at 2.48 Å", "spin_on_each_atom": {"HSE06": 0.002, "DD-PBE0": 0.002, "r²SCAN": 0.002, "PBEsol": 0.003}, "isotropic_a_MHz": {"HSE06": -1.88, "DD-PBE0": -1.98, "r²SCAN": -1.58, "PBEsol": -2.25}, "axial_b_MHz": {"HSE06": -0.67, "DD-PBE0": -0.71, "r²SCAN": -0.74, "PBEsol": -1.01}, "principal_values_in_HSE06_MHz": [-3.21, -1.24, -1.18], "axis_of_b_in_HSE06": "0.66 -0.59 -0.46", "quadrupole_coupling_eQVzz/h_MHz": {"HSE06": -33.5, "DD-PBE0": -33.4, "r²SCAN": -32.7, "PBEsol": -32.3}, "η_in_HSE06": 0.45}], "agreement_between_methods": {"about": "Each is against HSE06. The overlap is 1 − Σ|s − s′|/Σ(|s| + |s′|) over all atoms, and is 1 where their spins are the same. The counts and the mean are over the shells above that have a principal value of 5 MHz or more in HSE06, and the mean is of the changes' sizes, in the principal value whose axis lies nearest to that of HSE06's largest. DD-PBE0 has nearly HSE06's share of exact exchange in this host, so their agreement is little test.", "DD-PBE0": {"overlap_of_the_atoms'_spins": 0.98, "shells_with_the_same_sign_of_a": "6 of 6", "same_strongest_shell": true, "mean_change_in_the_largest_principal_value_percent": 4}, "r²SCAN": {"overlap_of_the_atoms'_spins": 0.94, "shells_with_the_same_sign_of_a": "6 of 6", "same_strongest_shell": true, "mean_change_in_the_largest_principal_value_percent": 10}, "PBEsol": {"overlap_of_the_atoms'_spins": 0.84, "shells_with_the_same_sign_of_a": "6 of 6", "same_strongest_shell": true, "mean_change_in_the_largest_principal_value_percent": 17}}, "host_crystal": {"space_group": "P2_1/c", "primitive_cell_Å": ["5.1534 0.0000 -0.0098", "0.0000 5.2249 0.0000", "-0.8617 0.0000 5.2606"], "supercell_matrix": [[-1, -2, -1], [1, -2, 1], [-2, 1, 1]], "nearest_image_Å": 12.5}, "run_times": ["a rough start in PBEsol or PBEsol+U, an HSE06 relaxation, and the couplings in HSE06 and then in the three other methods, in VASP (144 atoms): 12,048 s on 16 vCPUs (AMD EPYC)."]}